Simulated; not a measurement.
{"material": "amorphous Zn₅₇Si₃₀Ge₁₃ oxide", "nominal_atomic_percent": {"Ge": 5.35, "O": 58.85, "Si": 12.35, "Zn": 23.46}, "how_its_cells_were_made": "The learned potential PET-MAD-S 1.6 cooled 6 melts of about 99 atoms (starting temperature 3300 to 4000 K) at 73 to 87 K/ps, with its pressure corrected to DFT's, to 45% of their starting temperature, and then to 300 K in a few ps. VASP, in r²SCAN+rVV10 without spin, then relaxed each glass's atoms and volume at 0 K. Springs kept the hot anions from pairing. So fast a quench leaves more disorder than a real glass has, and the composition may really crystallise or unmix.", "cell": "Number 6 of 6. One cell's values scatter about the glass's.", "atoms_in_the_cell": {"Ge": 6, "O": 59, "Si": 12, "Zn": 23}, "structure": {"method": "A learned potential's quench, last relaxed in r²SCAN+rVV10 by our DFT code.", "cubic_cell_side_angstrom": 10.834, "positions_angstrom": {"Ge": [[3.74, 4.44, 10.63], [10.01, 6.95, 2.95], [5.86, 0.09, 2.71], [8.2, 6.64, 0.54], [5.16, 4.97, 7.95], [9.34, 3.65, 0.91]], "O": [[8.26, 6.07, 9.71], [8.08, 5.16, 5.51], [8.23, 9.11, 6.52], [10.67, 2.85, 7.41], [4.53, 5.34, 6.38], [3.52, 7.85, 2.12], [3.95, 6.14, 0.15], [6.07, 10.41, 0.92], [8.89, 8.29, 0.34], [3.28, 10.64, 7.73], [0.14, 8.37, 2.71], [2.79, 1.98, 2.12], [0.78, 9.17, 9.38], [4.43, 3.85, 9.11], [5.76, 0.55, 4.69], [6.57, 7.14, 1.0], [2.94, 0.57, 5.02], [3.52, 1.25, 10.21], [4.11, 10.51, 2.67], [0.02, 0.13, 7.18], [0.31, 1.2, 10.75], [9.01, 0.05, 10.19], [7.41, 6.89, 7.13], [3.11, 8.93, 4.46], [5.09, 6.57, 8.61], [2.49, 7.75, 7.42], [9.78, 6.2, 1.38], [4.04, 3.49, 3.8], [10.8, 5.78, 3.94], [2.9, 6.29, 4.27], [7.09, 9.76, 3.23], [1.46, 10.51, 3.04], [2.1, 3.95, 10.68], [7.89, 4.64, 1.0], [6.57, 3.08, 5.3], [1.54, 7.12, 0.57], [5.46, 1.4, 7.08], [0.05, 3.83, 1.71], [10.05, 10.1, 4.52], [0.98, 3.16, 5.0], [9.93, 10.69, 1.92], [8.73, 3.37, 3.65], [7.97, 1.01, 5.99], [10.69, 7.46, 6.25], [6.8, 4.34, 7.81], [8.76, 2.02, 1.07], [2.47, 2.54, 6.95], [9.32, 5.1, 7.67], [9.83, 3.91, 10.05], [5.23, 7.27, 4.02], [0.06, 6.2, 9.49], [1.35, 5.05, 6.84], [6.48, 4.82, 3.44], [3.74, 8.66, 10.49], [8.47, 7.38, 3.69], [4.63, 3.78, 1.18], [5.56, 8.76, 6.65], [6.83, 8.82, 9.0], [5.64, 1.9, 2.36]], "Si": [[2.89, 10.39, 3.75], [6.98, 8.49, 7.42], [3.67, 7.58, 3.7], [1.1, 3.47, 6.64], [9.73, 0.79, 0.6], [6.43, 1.57, 5.81], [9.59, 5.28, 9.24], [7.53, 4.06, 4.41], [3.1, 7.47, 0.62], [7.84, 5.33, 7.11], [4.16, 2.7, 2.38], [10.77, 9.94, 3.08]], "Zn": [[6.69, 7.82, 2.9], [8.9, 7.26, 5.57], [0.99, 6.74, 7.88], [4.77, 5.21, 4.45], [10.75, 8.09, 10.63], [8.07, 10.2, 4.83], [6.54, 3.7, 1.85], [2.82, 2.51, 4.85], [9.57, 1.6, 6.7], [5.61, 7.61, 10.12], [1.83, 0.62, 6.78], [2.59, 9.14, 8.75], [1.98, 1.97, 0.36], [7.58, 9.68, 10.68], [3.95, 1.66, 8.38], [10.51, 9.31, 6.37], [10.74, 10.83, 9.14], [4.63, 10.46, 6.33], [4.31, 10.61, 0.18], [1.28, 6.29, 5.3], [10.62, 3.83, 3.67], [0.84, 5.28, 0.52], [4.21, 7.31, 6.88]]}}, "density": {"method": "The volume that VASP's r²SCAN+rVV10 gave after the learned potential's quench.", "known_error": "It was 4% from the measured density (root mean square) in 45 oxide glasses and dense films.", "g_per_cm3": 4.21}, "thermal_conductivity": {"method": "Calculated by the harmonic theory of Allen and Feldman, in r²SCAN+rVV10 without spin, by our plane-wave PAW DFT code. That relaxed the cell's atoms again at its volume, to 0.003 eV/Å, and found its force constants by perturbation theory, at 500 eV and Γ. They were interpolated to 4×4×4 wavevectors, with the long-ranged forces of the Born charges. A mode's diffusivity sums its couplings to the others by the heat flux, and we gave that sum's delta function a Gaussian's standard deviation of 1.1 meV, which is four spacings of the lower half of the modes. The modes have Bose–Einstein statistics, and the structure is frozen at every temperature. Anharmonicity, the long free paths of sound waves, any electrons' heat and a film's interfaces are left out.", "known_error": "It usually reads low, and it failed its check on films. For about 55 bulk oxide glasses at room temperature, it gave a median 0.8 of the measured value, and 0.65 to 1.1 for eight in ten. About a quarter of those were measured as diffusivities, which we multiplied by our own heat capacities. For 19 oxide and nitride films the median was 0.8 too, but that range was 0.5 to 1.6, and it predicted the changes between one laboratory's films no better than assuming none. In–Zn and In–Ga–Zn oxides read 0.45 to 0.75, and no oxide of Hf or Zr could be checked. Other temperatures are nearly unchecked, and the cold values can be much lower still, as Si₃N₄'s was at 100 K.", "at_300_k_w_per_m_k": 0.674, "along_x_y_and_z_at_300_k_w_per_m_k": [0.677, 0.699, 0.646], "by_temperature_w_per_m_k": {"100 K": 0.421, "150 K": 0.529, "200 K": 0.596, "250 K": 0.642, "300 K": 0.674, "400 K": 0.716, "500 K": 0.741, "600 K": 0.756}}, "dielectric_response": {"method": "Perturbation theory in r²SCAN+rVV10 by our DFT code, on a shifted 2×2×2 mesh, with the ions' part from the harmonic modes at Γ. One soft mode can dominate that part in a cell.", "known_error": "These weren't themselves checked against measurements. In 356 oxide cells both constants were a median 2% above those of a method in VASP, whose static constant erred by about 25% against measured oxides. That one was 1.6 to 1.8 times too high for five of nine films with much La or Zr, and only 0.4 to 0.6 of the four highest measured constants, those of Nb₂O₅, SrTa₂O₆, LaLuO₃ and a bismuth borate.", "electronic_dielectric_constant": 3.11, "static_dielectric_constant": 9.05, "mean_born_charges_e": {"Ge": 3.31, "O": -1.81, "Si": 3.22, "Zn": 2.09}}, "run_times": ["r²SCAN+rVV10 relaxation, perturbation theory with a field and Allen–Feldman sums in our DFT code (100 atoms): 553 s on 16 vCPUs (AMD EPYC)."]}